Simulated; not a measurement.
{"formula": "NH4Fe3(SO4)2(OH)6", "space_group": "C2", "property": "magnetic ground state among collinear orders", "method": {"name": "r²SCAN+U+rVV10 (U = 2.5 eV on Fe)", "program": "dft", "known_error": "On oxides and halides with a U in our tests, it told rightly whether a magnet has a net moment or is an antiferromagnet in 158 of 184, missed measured ordered moments by 0.3 μB on average, and gave an order to 10 of 11 that really have none. Its competing phases and elements may have used any of our builds. Put on one zero, their energies agreed within 0.13 meV per atom in nine of ten, but about one magnetic run in fifty ended in another state."}, "notes": ["The moments are spins alone, and a site's is that within a sphere whose radius is about 0.4 of its atom's shortest bond.", "A label such as Fe2 counts that element's sites, in the structure's order.", "In our tests on oxides, the gap in r²SCAN with a U missed measured ones by 0.5 eV on average, and was about as often too wide as too narrow."], "caution": "Some of these results are doubtful; see the notes after them.", "values": {"magnetic_order": "antiferromagnetic", "kind_of_order_is_decided_in_this_method": true, "net_moment_μB_per_formula_unit": 0.0, "site_moments_μB": {"Fe2": [4.02, -4.02], "Fe1": [4.03, -4.03], "O4": [0.05, -0.05], "O6": [0.05, -0.05], "O5": [0.05, -0.05], "O1": [0.08, -0.08]}, "list_of_orders": [{"order": "spins opposed in all of the Fe1–Fe2 pairs at 3.64 Å, all of the Fe2–Fe2 pairs at 3.65 Å, none of the Fe1–Fe2 pairs at 3.69 Å and none of the Fe2–Fe2 pairs at 6.12 Å", "energy_meV_per_magnetic_atom": -82}, {"order": "the ground state's order (spins opposed in all of the Fe1–Fe2 pairs at 3.64 Å, all of the Fe2–Fe2 pairs at 3.65 Å, none of the Fe1–Fe2 pairs at 3.69 Å and all of the Fe2–Fe2 pairs at 6.12 Å)", "energy_meV_per_magnetic_atom": -82}, {"order": "spins opposed in half of the Fe1–Fe2 pairs at 3.64 Å, all of the Fe2–Fe2 pairs at 3.65 Å, half of the Fe1–Fe2 pairs at 3.69 Å and none of the Fe2–Fe2 pairs at 6.12 Å", "energy_meV_per_magnetic_atom": -78}, {"order": "parallel spins", "energy_meV_per_magnetic_atom": 0}]}, "structure": {"cell": {"a": 12.242, "b": 7.302, "c": 7.102, "beta": 123.07}, "sites": [["N", "2a", 0, 0, 0], ["H", "4c", 0.0133, 0.6999, 0.6909], ["H", "4c", 0.014, 0.2937, 0.6934], ["H", "4c", 0.0256, 0.9198, 0.9109], ["H", "4c", 0.0763, 0.0812, 0.1092], ["H", "4c", 0.1909, 0.4978, 0.7177], ["Fe", "2b", 0, 0.0007, 0.5], ["Fe", "4c", 0.2493, 0.2476, 0.997], ["S", "4c", 0.1925, 0.4972, 0.3121], ["O", "4c", 0.0708, 0.806, 0.7379], ["O", "4c", 0.0736, 0.1905, 0.7348], ["O", "4c", 0.1075, 0.4953, 0.3983], ["O", "4c", 0.1653, 0.6626, 0.1716], ["O", "4c", 0.1676, 0.3303, 0.1734], ["O", "4c", 0.1687, 0.9984, 0.4974], ["O", "4c", 0.233, 0.4983, 0.8806]], "relaxed_in": "r²SCAN+U+rVV10 (U = 2.5 eV on Fe)", "starting_structure": "a calculated one from the Materials Project"}, "ground_state": {"method": "r²SCAN+U+rVV10", "program": "dft", "energy_above_hull_meV_per_atom": 2}, "notes_on_the_results": {"notes": ["By their coarse meshes of k-points, the list's energies can be several meV off.", "The crystal's relaxation began in space group R3m with 30 atoms in the primitive cell, and didn't keep that symmetry.", "Spins are opposed in all of the Fe1–Fe2 pairs at 3.64 Å and in all of the Fe2–Fe2 pairs at 3.65 Å.", "This is the lowest state found from 27 collinear starts. The list's distances and energies, per Fe, are from rougher runs with fewer k-points, on one structure close to the final one. With the two compared states relaxed and with the full k-points, this state lies 80 meV per Fe below parallel spins. The order that is lowest in the list has no final run to set against this one, so the pattern of the opposed spins is in doubt. The list leaves out further states, from −77 up.", "Parallel spins gain 23 meV per Fe by a distortion that changes the crystal's symmetry, to which an opposed order led, and the comparison allows for that."]}}